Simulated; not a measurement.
{"formula": "Ta3Nb4Zn", "space_group": "P4/mmm", "property": "plasma frequency and Fermi velocity", "method": {"name": "r²SCAN", "program": "The DFT code and BoltzTraP2 26.3.1", "known_error": "In our tests on 28 metals, its plasma frequencies missed the measured ones by 13% in the median and were mostly too high, most of all in the magnets Fe and FeSn, at 1.7 and 2.6 times the measured."}, "notes": ["BoltzTraP2 interpolated the bands from 900 irreducible k-points. The sums over the Fermi surface are at 300 K, without spin–orbit coupling. The plasma frequency is Drude's, unscreened. All electrons are taken to have one mean free path λ, which isn't calculated. Correlations that make electrons heavier are left out."], "structure": {"cell": {"a": 3.336, "c": 12.57}, "sites": [["Ta", "1a", 0, 0, 0], ["Ta", "2g", 0, 0, 0.2586], ["Nb", "2h", 0.5, 0.5, 0.1309], ["Nb", "2h", 0.5, 0.5, 0.3861], ["Zn", "1b", 0, 0, 0.5]], "relaxed_in": "r²SCAN", "starting_structure": "a calculated one from the Alexandria database"}, "values": {"plasma_frequency_eV": 5.59, "rms_fermi_velocity_1e5_m_per_s": 4.28, "resistivity_times_mean_free_path_1e-16_ohm_m2": 7.28, "lowest_plasma_frequency_eV": 3.8, "highest_plasma_frequency_eV": 6.3, "resistivity_times_mean_free_path_along_best_axis_1e-16_ohm_m2": 5.77, "resistivity_times_mean_free_path_along_worst_axis_1e-16_ohm_m2": 15.3}, "ground_state": {"method": "r²SCAN", "program": "dft", "energy_above_hull_meV_per_atom": 36, "magnetic_order": "none"}, "notes_on_the_results": {"notes": ["The plasma frequency is 6.30 eV in the ab plane and 3.80 along c, with a root mean square of 5.59. On their own k-mesh, these sums have 1.14 states per eV and atom at the Fermi level.", "The resistivity times λ is 5.77 × 10⁻¹⁶ Ω m² in the ab plane and 15.3 along c, with a harmonic mean of 7.28."]}, "run_times": {"this_property": ["r²SCAN single point with band energies, 2 runs (8 atoms, 324 k-points): 15 s (bands at 70 k-points) and 15 s (bands at 156 k-points) on 4 vCPUs (AMD EPYC).", "r²SCAN single point with band energies, 5 runs (8 atoms, 324 k-points): from 9 s (bands at 360 k-points) to 16 s (bands at 900 k-points) on 16 vCPUs (AMD EPYC), summing to 58 s.", "BoltzTraP2, band interpolation and Boltzmann transport, 4 runs (8 atoms, 9 bands): from 6 s (70 irreducible k-points) to 12 s (900 irreducible k-points) on 4 vCPUs (AMD EPYC), summing to 31 s.", "Together these used 20 vCPU-minutes."]}}